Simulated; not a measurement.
{"material": "amorphous SiO₂/largely crystalline HfO₂ with an oxide layer of 50% Ta and 50% W, at 3.6×10¹⁴ cations/cm²", "family": "thinner and thicker dipole layers between amorphous silica and largely crystalline hafnia", "design": {"dopant": "W", "codopant": "Ta", "share": 50, "cations": 4}, "added_cations_1e14_per_cm2": {"Ta": 1.81, "W": 1.81}, "method": "Learned potentials made this structure. NEP89 quenched the two films, and PET-MAD relaxed them, and then, with every mass set to 25 u, melted the middle of the stack at 5000 K, held it at 3200 K for 4.5 ps, cooled it to 1400 K in 9 ps and then to 100 K, and relaxed it. r²SCAN at 500 eV (PAW, Γ point, dipole correction) then relaxed it for up to 12 steps, towards 0.12 eV/Å. Atoms tagged 0 stayed where the potentials put them, and those tagged 2 moved as one body. The undoped stacks' and crystalline oxides' values were calculated beforehand in the DFT code, with the same PAW files. A threshold shift is the vacuum step of a blank, which is the same stack with a layer of HfO₂, less this stack's. The blank's layer has as many cations as this one. What HSE06 adds to the blank is taken from a blank with eight. No cell was tested for whether bonds still join the silica to the hafnia.", "check_against_measurements": "At this dose the method failed its check. With La, Al and Y, mean shifts from the blank were 0.165 V off, where predicting no shift gives 0.166, though the three came out in the measured order. From the stack with no layer, which wasn't the check's zero, they were 0.05 V off. The measured values were interpolated or scaled from other doses, and the other elements and quantities are unchecked at this one. Measured with Ta alone, in other stacks: about +0.1 V from a cap of unknown dose (Sato et al., VLSI Symposium 2008). No measured shift was compared for W.", "limits": "There is no silicon channel, gate metal or fixed charge, and the layer was put at the interface by hand. The potentials have no explicit long-range electrostatics. PET-MAD's energies favour large dipoles more than r²SCAN's do, so it probably exaggerates differences between layers. The slab's free faces can set its gap. The melt's height is fixed by an assumed volume for each oxide, which the added thickness mostly repeats.", "note": "This is one small glass. Its step scatters from glass to glass by 0.6 to 1.2 V, depending on the layer, so only the mean of many is a prediction. A state's shares are as the DFT code divides it among the atoms, and another division would give other shares.", "zero_of_the_shifts": "The blank only adds HfO₂ to HfO₂, which should shift nothing, yet its vacuum step lies 0.21 ± 0.05 V from that of the stack with no layer, for an unknown cause. So the zero of these shifts is unsure by about that much, and those from the blank were mostly more negative than the measured ones. This layer's mean shift is negative from the blank and positive from the stack with no layer, so the calculation doesn't show which way it moves a threshold.", "threshold_shift_of_all_cells_V": {"mean": -0.165, "standard_error": 0.078, "cells": 126, "mean_from_the_stack_with_no_layer": 0.047}, "r2SCAN": {"vacuum_step_hafnia_less_silica_eV": -0.875, "slab_gap_eV": 2.794, "highest_filled_state_shares": {"O": 0.95, "Si": 0.0, "Hf": 0.05, "W": 0.0, "Ta": 0.0}, "lowest_empty_state_shares": {"O": 0.37, "Si": 0.01, "Hf": 0.03, "W": 0.58, "Ta": 0.01}, "threshold_shift_V": -0.48, "largest_force_left_eV_per_angstrom": 0.658, "dopants": {"Ta": {"effective_coordination_number": 4.94, "oxygen_bond_angstrom": 1.93, "share_of_its_oxygens_on_Si": 0.4, "share_of_its_oxygens_on_Hf": 0.4}, "W": {"effective_coordination_number": 4.07, "oxygen_bond_angstrom": 1.8, "share_of_its_oxygens_on_Si": 0.11, "share_of_its_oxygens_on_Hf": 0.44}}, "Si_O_Si_bridges": 45, "oxygens_on_one_Si": 6, "O_O_bonds": 0}, "structure_from_the_learned_potentials": {"cell_angstrom": [10.5, 10.5, 29.0], "elements": "O O O O O O Si Si O Si Si O Si Si O O O Si O O O O O Si O Si O O O O O O Si O O Si Si Si O Si O O O O Si O O O Si O O Si Si Si O Si O O O Si O Si O O O Si O O O Si O O O Hf O Hf O O Hf O O O O O Hf Hf O O O O O O Hf O Hf O O O O Hf O O O O O O Hf Hf Hf Hf O O Hf O O O Hf Hf O O O Hf O O O Hf Hf Hf O Hf O O O Hf Hf O O Hf O O O O O Hf O W O Ta O O O Ta O O O O W O O", "tags": "010010110101110000001111100001100101110110010101000011100010001111111111211221122212122212112112111122211112121122222122212122222121121112112111111111111111111", "positions_angstrom": [[6.141, 8.973, 7.604], [10.141, 3.767, 11.8], [9.391, 1.949, 9.364], [10.166, 5.298, 6.558], [0.898, 7.703, 10.128], [6.963, 2.756, 8.717], [8.324, 3.203, 9.464], [10.34, 10.363, 12.363], [1.742, 6.793, 5.786], [4.282, 8.759, 10.824], [8.683, 5.002, 7.164], [9.099, 0.329, 11.4], [8.617, 3.652, 12.352], [2.782, 0.663, 11.902], [5.403, 3.307, 6.759], [3.148, 7.397, 7.963], [1.824, 9.548, 8.288], [3.17, 6.574, 6.558], [3.683, 3.306, 8.737], [4.172, 9.455, 9.354], [5.537, 9.066, 11.823], [8.018, 2.438, 13.288], [9.025, 6.949, 11.226], [3.346, 3.377, 10.322], [4.26, 7.133, 10.581], [0.199, 6.823, 6.309], [8.494, 9.266, 6.88], [4.538, 7.1, 5.83], [6.724, 8.22, 5.309], [3.32, 1.845, 10.903], [1.866, 4.072, 13.257], [7.877, 6.436, 6.943], [0.592, 8.653, 8.874], [1.907, 4.081, 10.617], [10.077, 9.801, 9.358], [9.045, 0.426, 9.793], [0.07, 7.389, 11.476], [6.402, 8.975, 13.19], [7.638, 0.006, 9.119], [7.714, 6.428, 12.038], [5.636, 8.908, 14.664], [3.407, 5.007, 6.81], [8.854, 4.558, 8.738], [0.84, 6.128, 12.126], [5.357, 8.448, 6.248], [8.098, 5.101, 12.924], [4.016, 9.436, 6.59], [3.494, 0.978, 13.315], [8.147, 7.855, 6.098], [7.968, 3.675, 6.479], [6.979, 1.038, 6.771], [7.304, 10.127, 7.592], [3.472, 1.494, 14.832], [5.144, 5.765, 10.254], [7.21, 10.355, 13.344], [4.506, 4.257, 7.726], [0.11, 7.644, 7.711], [5.345, 5.358, 8.639], [7.275, 7.616, 13.066], [3.329, 9.028, 8.038], [9.567, 7.525, 5.33], [6.842, 2.643, 7.107], [7.82, 3.432, 10.962], [9.77, 0.356, 13.785], [3.084, 9.591, 11.566], [8.259, 0.928, 13.926], [4.444, 4.446, 10.931], [0.915, 7.67, 17.559], [6.574, 6.076, 10.948], [1.064, 4.526, 11.921], [0.067, 8.763, 12.332], [1.165, 0.713, 11.998], [10.326, 3.544, 23.689], [5.018, 6.641, 19.434], [10.295, 5.3, 20.088], [10.324, 10.234, 22.164], [5.075, 9.116, 21.876], [5.078, 5.227, 17.751], [6.82, 3.925, 18.416], [5.074, 6.394, 21.677], [5.075, 3.864, 21.867], [6.823, 3.545, 23.686], [1.588, 5.236, 18.285], [8.574, 9.12, 21.871], [4.984, 1.232, 19.495], [6.824, 4.983, 22.157], [10.327, 6.35, 23.629], [10.322, 1.101, 23.64], [6.838, 3.973, 16.19], [1.574, 9.114, 21.872], [6.698, 5.211, 19.971], [1.592, 2.721, 18.155], [1.574, 7.642, 23.261], [3.388, 0.015, 19.991], [3.223, 3.881, 18.473], [8.576, 3.869, 21.875], [5.485, 10.417, 17.676], [3.338, 7.666, 19.286], [6.808, 2.435, 19.744], [6.991, 9.165, 18.464], [5.082, 1.143, 21.68], [8.575, 6.397, 21.674], [3.322, 8.79, 23.691], [6.776, 10.45, 20.027], [3.472, 5.219, 20.021], [10.275, 10.471, 20.085], [8.631, 3.099, 15.839], [1.575, 2.395, 23.265], [8.601, 6.608, 19.566], [5.074, 7.644, 23.264], [0.772, 8.671, 14.98], [10.27, 2.452, 19.846], [10.327, 4.981, 22.158], [3.325, 6.348, 23.633], [1.579, 6.392, 21.675], [10.323, 8.792, 23.688], [3.324, 10.229, 22.163], [10.248, 9.286, 18.434], [6.824, 6.351, 23.632], [6.825, 8.793, 23.689], [8.576, 1.149, 21.68], [1.637, 1.182, 19.521], [1.576, 3.862, 21.871], [1.254, 5.883, 15.156], [3.326, 3.542, 23.688], [3.326, 4.98, 22.158], [8.574, 7.647, 23.259], [5.076, 2.397, 23.262], [3.327, 1.1, 23.632], [8.575, 1.371, 19.584], [1.571, 1.142, 21.682], [6.756, 7.715, 19.832], [8.566, 5.137, 18.214], [6.825, 10.235, 22.164], [10.401, 3.969, 18.543], [1.281, 10.43, 18.006], [4.994, 2.776, 17.942], [8.575, 2.396, 23.266], [5.588, 7.923, 17.487], [3.096, 4.262, 16.291], [6.829, 1.102, 23.64], [10.035, 3.387, 14.316], [8.586, 10.474, 18.116], [1.632, 6.713, 19.605], [8.589, 7.971, 18.016], [1.563, 7.485, 15.897], [3.732, 0.217, 15.773], [1.205, 3.838, 15.041], [4.654, 2.647, 14.985], [2.033, 2.14, 15.204], [8.567, 2.699, 17.861], [4.759, 9.193, 16.296], [5.013, 5.477, 14.72], [3.325, 7.925, 16.01], [10.402, 3.982, 16.52], [8.106, 1.245, 15.5], [4.919, 4.275, 15.904], [10.395, 7.803, 19.837], [3.375, 2.46, 19.873]]}, "structure_after_r2SCAN": {"cell_angstrom": [10.5, 10.5, 29.0], "elements": "O O O O O O Si Si O Si Si O Si Si O O O Si O O O O O Si O Si O O O O O O Si O O Si Si Si O Si O O O O Si O O O Si O O Si Si Si O Si O O O Si O Si O O O Si O O O Si O O O Hf O Hf O O Hf O O O O O Hf Hf O O O O O O Hf O Hf O O O O Hf O O O O O O Hf Hf Hf Hf O O Hf O O O Hf Hf O O O Hf O O O Hf Hf Hf O Hf O O O Hf Hf O O Hf O O O O O Hf O W O Ta O O O Ta O O O O W O O", "tags": "010010110101110000001111100001100101110110010101000011100010001111111111211221122212122212112112111122211112121122222122212122222121121112112111111111111111111", "positions_angstrom": [[6.141, 8.973, 7.604], [10.156, 3.755, 11.978], [9.391, 1.949, 9.364], [10.166, 5.298, 6.558], [0.889, 7.714, 10.148], [6.963, 2.756, 8.717], [8.326, 3.202, 9.465], [10.39, 10.362, 12.384], [1.742, 6.793, 5.786], [4.337, 8.778, 10.824], [8.683, 5.002, 7.164], [9.143, 0.291, 11.408], [8.591, 3.655, 12.389], [2.84, 0.665, 11.938], [5.403, 3.307, 6.759], [3.148, 7.397, 7.963], [1.824, 9.548, 8.288], [3.17, 6.574, 6.558], [3.683, 3.306, 8.737], [4.172, 9.455, 9.354], [5.629, 9.131, 11.749], [8.071, 2.369, 13.232], [9.062, 6.974, 11.31], [3.387, 3.373, 10.355], [4.302, 7.147, 10.596], [0.199, 6.823, 6.309], [8.494, 9.266, 6.88], [4.538, 7.1, 5.83], [6.724, 8.22, 5.309], [3.396, 1.837, 10.931], [1.758, 4.062, 13.498], [7.877, 6.436, 6.943], [0.592, 8.653, 8.874], [1.962, 4.038, 10.804], [10.077, 9.801, 9.358], [9.049, 0.42, 9.804], [0.115, 7.391, 11.532], [6.386, 8.997, 13.183], [7.638, 0.006, 9.119], [7.712, 6.445, 12.053], [5.433, 8.946, 14.514], [3.407, 5.007, 6.81], [8.854, 4.558, 8.738], [0.888, 6.125, 12.178], [5.357, 8.448, 6.248], [8.039, 5.101, 12.925], [4.016, 9.436, 6.59], [3.522, 0.99, 13.368], [8.147, 7.855, 6.098], [7.968, 3.675, 6.479], [6.979, 1.038, 6.771], [7.304, 10.127, 7.592], [3.504, 1.473, 14.901], [5.18, 5.779, 10.252], [7.273, 10.318, 13.416], [4.506, 4.257, 7.726], [0.11, 7.644, 7.711], [5.345, 5.358, 8.639], [7.213, 7.602, 13.082], [3.329, 9.028, 8.038], [9.567, 7.525, 5.33], [6.842, 2.643, 7.107], [7.858, 3.451, 10.962], [9.833, 0.376, 13.807], [3.154, 9.594, 11.607], [8.31, 0.924, 13.956], [4.496, 4.452, 10.928], [1.028, 7.127, 18.025], [6.629, 6.102, 10.894], [1.083, 4.506, 12.087], [0.156, 8.76, 12.414], [1.217, 0.706, 11.993], [10.232, 2.889, 24.114], [4.896, 5.954, 20.012], [10.16, 4.642, 20.497], [10.231, 9.58, 22.589], [4.981, 8.461, 22.302], [5.045, 4.834, 18.22], [6.724, 3.332, 18.808], [4.98, 5.739, 22.102], [4.982, 3.21, 22.292], [6.729, 2.89, 24.112], [1.484, 4.608, 18.741], [8.481, 8.465, 22.296], [4.916, 0.597, 19.896], [6.731, 4.328, 22.582], [10.233, 5.696, 24.054], [10.229, 0.446, 24.066], [6.726, 3.667, 16.587], [1.48, 8.46, 22.297], [6.693, 4.588, 20.406], [1.521, 2.08, 18.583], [1.48, 6.987, 23.686], [3.303, -0.621, 20.441], [3.122, 3.259, 18.856], [8.482, 3.214, 22.3], [5.278, 9.949, 18.074], [3.291, 7.017, 19.714], [6.73, 1.83, 20.137], [6.93, 8.619, 18.642], [4.988, 0.488, 22.105], [8.481, 5.742, 22.1], [3.228, 8.136, 24.116], [6.704, 9.805, 20.382], [3.35, 4.543, 20.468], [10.17, 9.826, 20.499], [8.61, 2.959, 16.253], [1.481, 1.74, 23.691], [8.513, 5.989, 19.928], [4.98, 6.989, 23.689], [0.396, 8.355, 15.637], [10.164, 1.812, 20.242], [10.233, 4.326, 22.583], [3.231, 5.693, 24.058], [1.485, 5.737, 22.1], [10.229, 8.137, 24.113], [3.231, 9.574, 22.588], [10.182, 8.683, 18.855], [6.73, 5.696, 24.057], [6.731, 8.138, 24.115], [8.482, 0.494, 22.105], [1.584, 0.542, 19.948], [1.483, 3.207, 22.296], [1.327, 5.682, 15.584], [3.232, 2.887, 24.113], [3.232, 4.326, 22.583], [8.48, 6.992, 23.684], [4.982, 1.742, 23.687], [3.233, 0.445, 24.057], [8.467, 0.751, 19.983], [1.477, 0.487, 22.108], [6.558, 7.095, 19.918], [8.525, 4.588, 18.495], [6.731, 9.58, 22.59], [10.33, 3.322, 18.942], [1.241, 9.801, 18.43], [4.94, 2.307, 18.356], [8.481, 1.742, 23.691], [6.073, 7.879, 16.964], [3.06, 3.909, 16.745], [6.735, 0.447, 24.065], [9.849, 3.562, 14.674], [8.532, 9.911, 18.453], [1.554, 6.081, 20.038], [8.572, 7.388, 18.427], [1.534, 7.299, 16.333], [3.9, 0.263, 15.882], [1.11, 3.702, 15.286], [4.621, 2.669, 15.109], [2.01, 2.027, 15.249], [8.465, 2.166, 18.214], [4.788, 9.081, 16.298], [4.851, 5.429, 15.26], [3.254, 7.955, 16.266], [10.517, 3.365, 16.895], [8.124, 1.232, 15.534], [4.852, 4.108, 16.304], [10.322, 7.155, 20.235], [3.313, 1.818, 20.248]]}, "run_times": ["melt and quench of 2 cells with the learned potential PET-MAD, 64 runs (159 atoms): 2,509 to 5,052 s each on 4 vCPUs (AMD EPYC, Intel Xeon).", "r²SCAN relaxation, 128 runs (159 atoms): 104 to 680 s each on 16 vCPUs (AMD EPYC, Intel Xeon).", "HSE06 single point, 4 runs (159 atoms): 399 to 726 s each on 16 vCPUs (AMD EPYC)."]}